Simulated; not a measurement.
{"formula": "Zn4SeS3", "space_group": "R3m", "property": "surface energy and band edges", "of": {"face": "(1 0 -1 16)", "terminations": ["Zn4SeS3, with Zn4SeS3 at 1.93 Å beneath it as cut", "Zn4SeS3, with Zn4SeS3 at 1.93 Å beneath it as cut"]}, "method": {"name": "r²SCAN on a slab, with HSE06 for the band edges that are marked so", "program": "dft", "known_error": "In our tests on ten faces, ionisation energies were on average 0.4 eV off in HSE06 and 0.8 in r²SCAN, and up to 1.1 and 1.7 too low (MgO), and seven faces' affinities 0.3 and 0.4 eV off on average, and up to 0.9 and 1.2; the surface energy is untested."}, "notes": ["The cut breaks 7.1 Zn–S (2.33 to 2.35 Å) and 2.4 Zn–Se (2.41 to 2.45 Å) bonds per nm², for the two new faces together.", "The slab's two sides end in the same planes, but their atoms may lie differently, so its energy and stress are their means, and any pair of numbers has one for each.", "The slab is bare and stoichiometric. A learned potential (PET-OMat) chose its cut and starting positions, from which r²SCAN relaxed it, with its middle held. A reconstruction may have been missed.", "The remaining notes are on the crystal's structure and ground state.", "The gap in r²SCAN is typically 20 to 30% too narrow, by our tests."], "values": {"mean_surface_energy_J_per_m2": 0.5, "ionisation_energy_eV": [5.93, 5.92], "electron_affinity_eV": [3.79, 3.78], "ionisation_energy_hse06_eV": [6.29, 6.28], "electron_affinity_hse06_eV": [3.57, 3.56], "mean_tensile_surface_stress_averaged_over_directions_N_per_m": 0.3, "outer_atoms_move_out_from_slab_middle_A": [{"Zn": -0.45, "S": 0.08, "Se": 0.29}, {"Zn": {"least": -0.5, "greatest": -0.34}, "S": 0.08, "Se": 0.27}]}, "structure": {"cell": {"a": 3.859, "c": 37.837}, "sites": [["Zn", "3a", 0, 0, 0], ["Zn", "3a", 0, 0, 0.2445], ["Zn", "3a", 0, 0, 0.4963], ["Zn", "3a", 0, 0, 0.748], ["Se", "3a", 0, 0, 0.3092], ["S", "3a", 0, 0, 0.0615], ["S", "3a", 0, 0, 0.558], ["S", "3a", 0, 0, 0.8097]], "relaxed_in": "r²SCAN", "starting_structure": "a calculated one from the Alexandria database", "slab": {"atoms": 72, "thickness_A": 17.4, "surface_cell": {"a": 3.86, "b": 21.83, "gamma": 90.0}}}, "ground_state": {"method": "r²SCAN", "program": "dft", "energy_above_hull_meV_per_atom": 10, "magnetic_order": "none"}, "run_times": {"this_property": ["The learned potential PET-OMat, first guess at the structure, which DFT may not use (8 atoms): 9 s on 4 vCPUs (AMD EPYC).", "The learned potential PET-OMat, screening and relaxations of candidate slabs, 4 runs (at most 128 atoms): from 35 s (1 face) to 2.8 min (13 faces) on 16 vCPUs, summing to 6.0 min.", "r²SCAN relaxation in a fixed cell, 2 runs (48 atoms, cell with vacuum, 4 steps): 4 s (6 k-points) and 4 s (5 k-points) on one H100 GPU.", "r²SCAN relaxation in a fixed cell, 2 runs (72 atoms, cell with vacuum): 65 s (5 k-points, 4 steps) and 74 s (6 k-points, 5 steps) on 16 vCPUs (AMD EPYC).", "r²SCAN single point, 7 runs: from 12 s (8 atoms, 78 k-points) to 81 s (48 atoms, 6 k-points, cell with vacuum) on 4 vCPUs, summing to 3.5 min.", "r²SCAN single point, 14 runs: from 25 s (48 atoms, 6 k-points, cell with vacuum) to 6.5 min (72 atoms, 45 k-points, cell with vacuum) on 16 vCPUs, summing to 27 min.", "r²SCAN single point with band energies, 2 runs (72 atoms, 6 k-points, cell with vacuum): 2.1 min (bands at 17 k-points) and 2.4 min (bands at 15 k-points) on 16 vCPUs (AMD EPYC).", "r²SCAN single point with band energies, 2 runs (8 atoms, bands at 1 k-point): 7 s (49 k-points) and 8 s (100 k-points) on 4 vCPUs (AMD EPYC).", "HSE06 single point (8 atoms, 100 k-points): 9 s on 16 vCPUs (AMD EPYC).", "HSE06 single point, 2 runs (48 atoms, cell with vacuum): 4.2 min (2 k-points) and 19 min (4 k-points) on 16 vCPUs (AMD EPYC).", "Together these used 17 vCPU-hours and 9 s of an H100.", "These runs were for 6 cuts of its faces together."]}}